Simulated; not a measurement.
{"title": "The residual resistivity of Cu (fcc) with Pd on sites of Cu, 5.8 for each 100 of all its sites", "composition, at.%": {"Cu": 94.2, "Pd": 5.8}, "the perfect crystal": "Cu (fcc), Fm-3m (225)", "series": ["The residual resistivity of Cu (fcc) with Pd on sites of Cu", "The residual resistivity of Cu (fcc) with defects, about 6 for each 100 of all the crystal's sites", "The residual resistivity of metals with Pd on sites of the host, about 6 for each 100 of all the crystal's sites"], "method": "The Kubo–Greenwood formula, summed by our own script on the levels and velocities of plane-wave PAW DFT in VASP 6.6.1, in r²SCAN, PBEsol and LDA, all on structures that PBEsol relaxed at 400 eV on 2×2×2 k-points. Each method has one self-consistent run on each cell, on 8 other inequivalent k-points, at 400 eV, with a Gaussian smearing of 0.1 eV and the PBE PAW datasets Cu and Pd. These cells have no spin, since PBEsol, begun with parallel moments, had kept none over 0.15 μB by the end of its relaxation, though its iterations can lose weak ones. A periodic cell conducts perfectly by itself, so each one's conductivity, as a mean over directions, was summed with an added scattering rate η of 0.1 to 0.5 eV (a Lorentzian's half width), and fitted to 1/(ρ + aη) + cη. The result is the cells' mean ρ, and the extrapolation is our own. The atoms are at rest, so it leaves out phonons, as well as grain boundaries, surfaces, spin–orbit coupling and localisation beyond the cell.", "structures found by": "Three supercells of different shapes each had 208 Cu sites. In each, 12 random Cu atoms were replaced by Pd. Each cell was shaken and relaxed on the learned potential PET-MAD, and PBEsol then relaxed its atoms and its cell. The disorder is frozen in, and wasn't annealed. We didn't calculate whether the crystal would hold so much, or would hold it in this form, so a real film may instead have other defects, clusters or a second phase.", "our tests": "We compared about 680 of our results with about 3 defects for each 100 sites, in PBEsol, with the dilute limit by another method and program, which they needn't match exactly. In hosts with ample carriers, about 530 defects with no spin gave a median of 0.99 times that limit, with four fifths between 0.78 and 1.22 times, and all between 0.3 and 2.5. Another 70 weak scatterers, whose limit is under 5 µΩ·cm, gave 0.8 to 2.3 times, and 34 that were run with spin 0.2 to 1.9. In semimetals and other hosts with few carriers, 46 gave 0.1 to 3.3 times. That leaves out the cases that we call unresolved and ten whose guests lay in another place, and no larger amount was compared. The functionals share these errors, so their spread is no bound on them.", "lab check": "This method narrowly passed its lab check on crystals. r²SCAN (or PBEsol, for three with moments) was off by a factor of 1.32 on average, where our limit for passing is 1.35, against the measured residual resistivities of 21 crystals with 2 to 26% of vacancies or solutes. It gave 0.6 to 1.3 times the measured value, but 3.5 times for one nitride whose perfect crystal is unstable. It put in the right order all ten pairs that differ only in amount, and whose measured values differ by over 20%. None had interstitials or exchanged atoms, and none was of NiAl, TiN, Ru, Mo, Rh or Ir.", "results": {"r²SCAN": {"the residual resistivity, in µΩ·cm": 4.1, "the same from each cell alone, µΩ·cm": [4.4, 4.2, 3.8], "the same from η of 0.2 to 0.6 eV, µΩ·cm": 4.6, "the same for the perfect crystal, which should give zero, µΩ·cm": 0.0, "states at the Fermi level, per eV and atom": 0.28, "the perfect crystal's states there": 0.29}, "PBEsol": {"the residual resistivity, in µΩ·cm": 4.3, "the same from each cell alone, µΩ·cm": [4.6, 4.4, 3.9], "the same from η of 0.2 to 0.6 eV, µΩ·cm": 4.8, "the same for the perfect crystal, which should give zero, µΩ·cm": 0.0, "states at the Fermi level, per eV and atom": 0.3, "the perfect crystal's states there": 0.31}, "LDA": {"the residual resistivity, in µΩ·cm": 4.4, "the same from each cell alone, µΩ·cm": [4.7, 4.5, 4.0], "the same from η of 0.2 to 0.6 eV, µΩ·cm": 4.9, "the same for the perfect crystal, which should give zero, µΩ·cm": 0.0, "states at the Fermi level, per eV and atom": 0.29, "the perfect crystal's states there": 0.31}}, "the methods' range, as % of their mean": 7, "the resistivity over the number of defects for each 100 of all the sites, µΩ·cm": {"r²SCAN": 0.71, "PBEsol": 0.75, "LDA": 0.76}, "each element's rough share of the states at the Fermi level within the atoms' spheres, in r²SCAN, %": {"Cu": 90, "Pd": 10}, "the relaxed cells, in PBEsol": {"density, g/cm³": 9.53, "the perfect crystal's density, g/cm³": 9.37, "swelling over the perfect crystal with as many sites, % by volume (unsure by 0.5 points or more)": 2.1, "the largest principal strain of any cell against the perfect crystal, at equal volumes, % (unsure by up to 2 points)": 0.3, "rms move of the atoms from their sites, Å": 0.04, "shortest and typical distance from an atom of the first element to the nearest of the second, Å": {"Pd–Pd": [2.64, 3.26], "Pd–Cu": [2.51, 2.54], "Cu–Cu": [2.46, 2.5]}}, "the first cell": {"vectors, Å": [[3.586, -8.962, 8.968], [3.572, -7.168, -10.754], [12.538, 5.381, 0.008]], "atoms, Å": [["Cu", 16.11, -3.58, -8.94], ["Cu", 16.11, -5.38, -7.17], ["Cu", 16.12, -7.16, -5.39], ["Cu", 14.35, -10.76, -3.57], ["Cu", 16.13, -8.92, -3.61], ["Cu", 17.91, -7.16, -3.6], ["Cu", 14.33, -12.59, -1.79], ["Cu", 17.94, -8.93, -1.79], ["Cu", 10.76, -5.39, -8.96], ["Cu", 12.54, -3.62, -8.93], ["Cu", 14.35, -1.8, -8.91], ["Cu", 8.91, -8.94, -7.21], ["Cu", 10.77, -7.18, -7.19], ["Cu", 12.54, -5.39, -7.16], ["Cu", 14.32, -3.6, -7.16], ["Cu", 8.93, -10.76, -5.35], ["Cu", 10.74, -8.95, -5.34], ["Cu", 12.53, -7.17, -5.37], ["Cu", 14.32, -5.39, -5.37], ["Cu", 16.09, -3.6, -5.4], ["Cu", 8.93, -12.57, -3.58], ["Cu", 10.71, -10.76, -3.54], ["Cu", 12.54, -8.92, -3.55], ["Cu", 14.33, -7.15, -3.58], ["Cu", 16.1, -5.4, -3.59], ["Cu", 8.91, -14.36, -1.8], ["Cu", 10.72, -12.59, -1.82], ["Cu", 12.57, -10.76, -1.83], ["Cu", 14.32, -8.94, -1.81], ["Cu", 16.16, -7.16, -1.8], ["Cu", 14.33, -10.75, 0.0], ["Cu", 16.17, -8.95, 0.05], ["Cu", 17.92, -7.16, 0.03], ["Cu", 5.33, -7.17, -8.97], ["Cu", 7.13, -5.4, -9.0], ["Cu", 8.97, -3.62, -9.0], ["Cu", 5.36, -8.96, -7.17], ["Cu", 7.11, -7.14, -7.21], ["Cu", 8.98, -5.38, -7.21], ["Cu", 10.78, -3.61, -7.17], ["Cu", 12.54, -1.8, -7.17], ["Cu", 14.34, 0.01, -7.14], ["Cu", 5.37, -10.79, -5.42], ["Cu", 7.15, -8.98, -5.42], ["Cu", 10.78, -5.36, -5.37], ["Cu", 12.55, -3.6, -5.37], ["Cu", 14.31, -1.82, -5.39], ["Cu", 7.17, -10.8, -3.6], ["Cu", 8.92, -8.97, -3.56], ["Cu", 10.76, -7.14, -3.56], ["Cu", 12.55, -5.37, -3.58], ["Cu", 14.33, -3.59, -3.59], ["Cu", 7.15, -12.56, -1.79], ["Cu", 8.89, -10.76, -1.83], ["Cu", 10.73, -8.91, -1.83], ["Cu", 12.52, -7.13, -1.8], ["Cu", 14.33, -5.34, -1.81], ["Cu", 16.11, -3.59, -1.75], ["Cu", 7.13, -14.35, 0.01], ["Cu", 8.89, -12.58, -0.03], ["Cu", 12.53, -8.93, -0.02], ["Cu", 16.16, -5.34, 0.03], ["Cu", 14.38, -8.93, 1.84], ["Cu", 16.17, -7.13, 1.84], ["Cu", 3.56, -7.19, -7.16], ["Cu", 5.3, -5.42, -7.18], ["Cu", 5.36, -7.16, -5.4], ["Cu", 7.1, -5.39, -5.32], ["Cu", 8.98, -3.63, -5.33], ["Cu", 10.8, -1.8, -5.33], ["Cu", 12.53, 0.01, -5.39], ["Cu", 7.15, -7.14, -3.53], ["Cu", 8.95, -5.35, -3.53], ["Cu", 10.76, -3.6, -3.56], ["Cu", 12.52, -1.83, -3.56], ["Cu", 5.39, -10.78, -1.76], ["Cu", 7.17, -8.96, -1.76], ["Cu", 8.95, -7.15, -1.78], ["Cu", 10.75, -5.37, -1.77], ["Cu", 12.53, -3.6, -1.78], ["Cu", 14.32, -1.86, -1.77], ["Cu", 7.17, -10.75, 0.02], ["Cu", 8.92, -8.91, 0.0], ["Cu", 10.75, -7.16, 0.01], ["Cu", 12.51, -5.35, 0.02], ["Cu", 14.32, -3.6, 0.03], ["Cu", 7.16, -12.54, 1.8], ["Cu", 8.91, -10.72, 1.83], ["Cu", 10.72, -8.92, 1.83], ["Cu", 12.52, -7.16, 1.83], ["Cu", 14.33, -5.34, 1.84], ["Cu", 16.13, -3.59, 1.82], ["Cu", 12.56, -8.92, 3.64], ["Cu", 14.34, -7.14, 3.59], ["Cu", 16.13, -5.35, 3.6], ["Cu", 3.59, -5.38, -5.39], ["Cu", 5.31, -3.58, -5.33], ["Cu", 7.13, -1.76, -5.32], ["Cu", 3.57, -7.18, -3.59], ["Cu", 5.34, -5.38, -3.56], ["Cu", 7.14, -3.6, -3.6], ["Cu", 8.99, -1.79, -3.61], ["Cu", 10.77, 0.01, -3.58], ["Cu", 12.51, 1.84, -3.59], ["Cu", 5.37, -7.15, -1.75], ["Cu", 7.15, -5.35, -1.77], ["Cu", 8.98, -3.6, -1.77], ["Cu", 10.74, -1.8, -1.79], ["Cu", 12.48, 0.0, -1.78], ["Cu", 5.39, -8.96, 0.01], ["Cu", 7.15, -7.15, 0.0], ["Cu", 8.96, -5.38, 0.01], ["Cu", 10.74, -3.59, 0.01], ["Cu", 12.5, -1.83, 0.01], ["Cu", 5.4, -10.73, 1.8], ["Cu", 7.16, -8.94, 1.8], ["Cu", 8.95, -7.16, 1.79], ["Cu", 10.75, -5.38, 1.8], ["Cu", 12.53, -3.59, 1.81], ["Cu", 14.32, -1.83, 1.83], ["Cu", 7.15, -10.72, 3.6], ["Cu", 8.94, -8.93, 3.6], ["Cu", 10.75, -7.16, 3.6], ["Cu", 12.54, -5.38, 3.6], ["Cu", 14.32, -3.58, 3.61], ["Cu", 12.57, -7.16, 5.39], ["Cu", 14.33, -5.36, 5.38], ["Cu", 16.12, -3.58, 5.38], ["Cu", 5.39, -12.5, 3.58], ["Cu", 3.59, -3.54, -3.56], ["Cu", 5.34, -1.76, -3.59], ["Cu", 7.17, 0.04, -3.6], ["Cu", 3.61, -5.38, -1.78], ["Cu", 5.35, -3.59, -1.78], ["Cu", 9.0, 0.03, -1.79], ["Cu", 10.76, 1.81, -1.79], ["Cu", 12.53, 3.6, -1.79], ["Cu", 3.6, -7.21, 0.02], ["Cu", 5.35, -5.38, 0.01], ["Cu", 7.16, -3.6, 0.04], ["Cu", 9.0, -1.78, 0.03], ["Cu", 10.76, 0.0, 0.01], ["Cu", 12.52, 1.82, 0.02], ["Cu", 5.37, -7.18, 1.8], ["Cu", 7.15, -5.41, 1.77], ["Cu", 8.99, -3.59, 1.78], ["Cu", 10.76, -1.79, 1.81], ["Cu", 12.51, 0.0, 1.83], ["Cu", 5.38, -8.95, 3.59], ["Cu", 7.16, -7.16, 3.59], ["Cu", 8.97, -5.42, 3.57], ["Cu", 10.77, -3.59, 3.58], ["Cu", 12.54, -1.79, 3.6], ["Cu", 14.33, -0.01, 3.58], ["Cu", 5.37, -10.73, 5.38], ["Cu", 7.15, -8.94, 5.39], ["Cu", 8.95, -7.16, 5.39], ["Cu", 10.78, -5.42, 5.39], ["Cu", 12.53, -3.58, 5.39], ["Cu", 14.33, -1.79, 5.37], ["Cu", 10.77, -7.19, 7.18], ["Cu", 12.56, -5.41, 7.16], ["Cu", 14.36, -3.58, 7.14], ["Cu", 1.78, -3.52, -1.79], ["Cu", 3.58, -1.76, -1.79], ["Cu", 5.35, 0.04, -1.79], ["Cu", 3.58, -3.54, 0.0], ["Cu", 5.34, -1.76, 0.02], ["Cu", 7.18, 0.04, 0.02], ["Cu", 8.98, 1.8, 0.0], ["Cu", 10.78, 3.56, 0.01], ["Cu", 3.59, -5.39, 1.82], ["Cu", 5.32, -3.58, 1.75], ["Cu", 7.17, -1.75, 1.75], ["Cu", 8.98, 0.01, 1.79], ["Cu", 10.75, 1.79, 1.8], ["Cu", 3.58, -7.19, 3.59], ["Cu", 5.34, -5.42, 3.59], ["Cu", 8.98, -1.76, 3.57], ["Cu", 10.75, 0.01, 3.6], ["Cu", 5.36, -7.19, 5.38], ["Cu", 7.13, -5.42, 5.41], ["Cu", 10.78, -1.76, 5.39], ["Cu", 5.36, -8.97, 7.17], ["Cu", 7.14, -7.19, 7.18], ["Cu", 8.96, -5.43, 7.21], ["Cu", 1.77, -1.78, 0.0], ["Cu", 3.56, 0.0, 0.0], ["Cu", 5.37, 1.77, 0.0], ["Cu", 1.79, -3.56, 1.82], ["Cu", 3.55, -1.77, 1.79], ["Cu", 5.37, 0.01, 1.79], ["Cu", 3.59, -3.6, 3.57], ["Cu", 3.58, -5.4, 5.36], ["Cu", 3.58, -7.17, 7.16], ["Cu", 16.1, -3.59, 8.97], ["Pd", 16.14, -10.75, -1.78], ["Pd", 8.94, -7.15, -5.37], ["Pd", 10.7, -10.73, -0.07], ["Pd", 14.35, -7.14, 0.02], ["Pd", 12.59, -10.72, 1.85], ["Pd", 7.11, -3.65, -7.13], ["Pd", 5.37, -8.98, -3.58], ["Pd", 14.32, 0.01, -3.56], ["Pd", 14.32, -0.01, 0.01], ["Pd", 7.17, -1.78, -1.79], ["Pd", 7.12, -3.58, 3.54], ["Pd", 8.99, -3.6, 5.43]]}, "run_times": ["relaxations with the learned potential PET-MAD, and not DFT, 4 runs (208 atoms): 35 to 42 s each on 4 vCPUs (AMD EPYC).", "PBEsol test for moments, in VASP, 3 runs (208 atoms): 2,507 to 2,877 s each on 32 vCPUs (AMD EPYC).", "PBEsol relaxation, in VASP, 4 runs (208 atoms): 903 to 2,846 s each on 32 vCPUs (AMD EPYC, Intel Xeon).", "r²SCAN single point with optical matrix elements, in VASP, 6 runs (208 atoms): 2,275 to 5,921 s each on 32 vCPUs (AMD EPYC, Intel Xeon).", "PBEsol single point with optical matrix elements, in VASP, 6 runs (208 atoms): 2,152 to 4,083 s each on 32 vCPUs (AMD EPYC, Intel Xeon).", "LDA single point with optical matrix elements, in VASP, 6 runs (208 atoms): 2,284 to 9,629 s each on 32 vCPUs (AMD EPYC, Intel Xeon)."]}